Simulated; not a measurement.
{"formula": "RaOs2F12", "space_group": "P-1", "property": "relaxed structure and formation energy", "method": {"name": "r²SCAN+rVV10", "program": "dft", "known_error": "On layered crystals in our tests, it missed measured formation enthalpies by 0.08 eV per atom and volumes by 1.9% on average; but in 131 F-rich crystals, r²SCAN+rVV10, mostly without a U, made every volume smaller than the measured one, by 6% on average."}, "notes": ["A learned potential took the relaxation's first steps, and DFT finished it. No distortion of lower symmetry was looked for, except any that an order of spins or orbitals brings, so the crystal may be unstable against one.", "The values with spin–orbit coupling rest on a further run, with no atom moved and the spins started along c. All the others leave it out.", "The hull is built from a list of measured and predicted phases of these elements, in the same method. Most of those were relaxed by a learned potential and then loosely by DFT, which in a few left the potential's cell as it was.", "In our tests the cohesive energies of 22 transition metals missed by 0.4 eV per atom on average, and a compound carries its elements' errors in proportion.", "A label such as F1 counts that element's sites, in the structure's order.", "The formation energy is relative to bcc Ra, hcp Os and F₂ molecules.", "Nearly all the compounds of Ra from which the hull is built are copies of like elements' compounds, so a missing competing phase is likelier than usual.", "Radium has no stable isotope, so this crystal is radioactive.", "Its gap is called direct or indirect in the zone of the magnetic cell, which is twice as large as the crystal's primitive cell and folds its bands.", "Without a U, the gap in r²SCAN+rVV10 of a compound with moments on an open d shell can be several times too narrow.", "With spin–orbit coupling a gap in r²SCAN+rVV10 is usually too narrow, so it needn't be nearer the real one than the gap without.", "The magnetic orders were compared without spin–orbit coupling, which is strong on Os, and can change which is lowest.", "r²SCAN+rVV10 can choose the wrong magnetic order, or give one to a crystal that really has none."], "caution": "Some of these results are doubtful; see the notes after them.", "values": {"formation_energy_eV_per_atom": -2.513, "energy_above_hull_meV_per_atom": 0, "cohesive_energy_eV_per_atom": 4.48, "band_gap_eV": 2.14, "gap_is_direct": false, "least_direct_gap_eV": 2.16, "density_g_per_cm3": 6.52, "volume_Å3_per_atom": 14.18, "magnetic_order": "antiferromagnetic", "kind_of_order_is_decided_in_this_method": true, "net_moment_μB_per_formula_unit": 0.0, "formation_energy_with_spin_orbit_eV_per_atom": -2.513, "band_gap_with_spin_orbit_eV": 1.81, "dimensions_of_bonding": 2, "is_polar": false, "nearest_neighbours_Å": {"Os–F": 1.84, "Ra–F": 2.82}, "neighbours": {"Ra": "12 F at 2.82 to 2.98 Å [RaF₁₂ cuboctahedron]", "Os": "6 F at 1.84 to 1.94 Å [OsF₆ octahedron, angles 85 to 94°]", "F1 and F4": "1 Os at 1.89 to 1.90 Å and 1 Ra at 2.82 to 2.89 Å", "F2 and F5": "1 Os at 1.84 to 1.85 Å", "F3 and F6": "1 Os at 1.94 Å and 2 Ra at 2.84 to 2.98 Å"}, "shortest_distances_of_other_pairs_Å": {"Ra–Os": 3.72}, "lowest_mixture_of_other_formulas": [{"formula": "RaOsF6", "space_group": "R-3m", "share_of_atoms": 0.533, "formation_energy_eV_per_atom": -2.829, "structure_is_by_analogy": true}, {"formula": "OsF6", "space_group": "Pnma", "share_of_atoms": 0.467, "formation_energy_eV_per_atom": -1.909, "structure_is_from": "the Materials Project"}], "energy_above_that_mixture_meV_per_atom": -113}, "structure": {"cell": {"a": 4.975, "b": 4.976, "c": 8.872, "alpha": 92.98, "beta": 102.15, "gamma": 96.65}, "sites": [["Ra", "1a", 0, 0, 0], ["Os", "2i", 0.314, 0.394, 0.7205], ["F", "2i", 0.0305, 0.8262, 0.3082], ["F", "2i", 0.1595, 0.675, 0.621], ["F", "2i", 0.2265, 0.5346, 0.9106], ["F", "2i", 0.3338, 0.3918, 0.2245], ["F", "2i", 0.3953, 0.2421, 0.5446], ["F", "2i", 0.464, 0.112, 0.8432]], "relaxed_in": "r²SCAN+rVV10", "before_relaxation": {"source": "a guess, made by putting other elements into another crystal's structure, with its cell estimated from like compounds, by learned potentials and a fit to DFT's volumes", "space_group": "P1", "cell": {"a": 5.354, "b": 5.581, "c": 9.317, "alpha": 76.21, "beta": 76.92, "gamma": 63.01}, "sites": [["Ra", "1a", 0, 0, 0], ["Os", "1a", 0.3039, 0.3121, 0.199], ["Os", "1a", 0.3859, 0.5159, 0.6556], ["F", "1a", 0.0482, 0.771, 0.5901], ["F", "1a", 0.1359, 0.1393, 0.3563], ["F", "1a", 0.1638, 0.4058, 0.8307], ["F", "1a", 0.1655, 0.6396, 0.2789], ["F", "1a", 0.3752, 0.7835, 0.7564], ["F", "1a", 0.3901, 0.2508, 0.5661], ["F", "1a", 0.4578, 0.9988, 0.0888], ["F", "1a", 0.4781, 0.4881, 0.0264], ["F", "1a", 0.6077, 0.6155, 0.4918], ["F", "1a", 0.662, 0.1472, 0.268], ["F", "1a", 0.7166, 0.2562, 0.7431], ["F", "1a", 0.9577, 0.4883, 0.1074]]}}, "notes_on_the_results": {"notes": ["The crystal's relaxation moved far from the starting structure.", "The crystal's relaxation began in space group P1 with 15 atoms in the primitive cell, and ended within 0.03 Å of the higher symmetry of space group P-1.", "Through its 12 F, Ra shares faces with 2 Os, edges with 4 Ra, and corners with 6 Os. Through its 6 F, Os shares a face with 1 Ra, and corners with 3 Ra.", "The strongest bonds, judged by their lengths, form layers, and the shortest contact between those is F–F at 2.78 Å.", "No other structure of this formula was found to lie lower.", "Its band edges weren't searched for again with spin–orbit coupling, so its gap with that may be too wide."]}, "run_times": {"relaxation_and_ground_state": ["The learned potential PET-MAD, first guess at the structure, which DFT may not use (15 atoms): 16 s on 4 vCPUs (AMD EPYC).", "r²SCAN+rVV10 single point, 27 runs (spin-polarised): from 9 s (15 atoms, 36 k-points, light settings) to 60 s (30 atoms, 48 k-points, light settings) on 16 vCPUs, summing to 11 min.", "r²SCAN+rVV10 single point (15 atoms, 32 k-points, light settings): 24 s on 4 vCPUs (AMD EPYC).", "r²SCAN+rVV10 relaxation, 6 runs (spin-polarised): from 61 s (30 atoms, 30 k-points, 2 steps) to 13 min (15 atoms, 90 k-points, 31 steps) on 16 vCPUs, summing to 23 min.", "r²SCAN+rVV10 single point with band energies, 3 runs (30 atoms, spin-polarised): from 39 s (18 k-points, bands at 13 k-points) to 1.8 min (96 k-points, bands at 106 k-points) on 16 vCPUs, summing to 4.2 min.", "r²SCAN+rVV10+SOC single point with band energies (30 atoms, 18 k-points, bands at 13 k-points): 2.9 min on 16 vCPUs (AMD EPYC).", "Together these used 11 vCPU-hours."]}}